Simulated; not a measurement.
{"formula": "ZnBeSe2", "space_group": "P-4m2", "property": "spin–orbit splittings at the band edges", "method": {"name": "r²SCAN with spin–orbit coupling", "program": "dft", "known_error": "In our tests on 11 semiconductors with no atom heavier than tellurium, r²SCAN's split-off energies were typically 5% under the measured ones (in Carrier and Wei, arXiv:cond-mat/0403409), while its gaps are usually too narrow, and its spin splittings have had only one test against measurement (Sakano et al., arXiv:1205.3005)."}, "notes": ["The bands, and so the gap, were made self-consistent with spin–orbit coupling, with no atom moved.", "The remaining notes are on the crystal's structure and ground state.", "The gap in r²SCAN is typically 20 to 30% too narrow, by our tests."], "structure": {"cell": {"a": 3.812, "c": 5.469}, "sites": [["Zn", "1a", 0, 0, 0], ["Be", "1c", 0.5, 0.5, 0.5], ["Se", "2g", 0, 0.5, 0.275]], "relaxed_in": "r²SCAN", "starting_structure": "a calculated one from the Open Quantum Materials Database"}, "values": {"r²SCAN_gap_without_the_coupling_eV": 3.01, "r²SCAN_gap_with_the_coupling_eV": 2.89, "valence_top_at": "Γ", "conduction_bottom_at": "Γ", "valence_split_off_energy_eV": 0.39, "valence_spin_splitting_meV": 0, "valence_spin_splitting_coefficient_α_eV_Å": "under 0.05", "conduction_spin_splitting_meV": 0, "conduction_spin_splitting_coefficient_α_eV_Å": "under 0.05"}, "ground_state": {"method": "r²SCAN", "program": "dft", "energy_above_hull_meV_per_atom": 27, "magnetic_order": "none"}, "notes_on_the_results": {"notes": ["Without the coupling, the valence edge at Γ has three levels within 298 meV. With it, the second pair of levels there lies 138 meV lower than the first, and the third 546 meV lower. That fits one threefold level which the crystal field has split, with a split-off energy of 391 meV, though the levels' orbitals weren't examined.", "Without the coupling, the conduction edge isn't a threefold level that lies clear of the other bands, so it gets no split-off energy.", "Spins at the valence edge: the band's two branches lie within 1 meV of each other. Near Γ they have no splitting that is linear in k, or one with a coefficient under 0.05 eV Å.", "Spins at the conduction edge: the band's two branches lie within 1 meV of each other. Near Γ they have no splitting that is linear in k, or one with a coefficient under 0.05 eV Å."]}, "run_times": {"this_property": ["r²SCAN+SOC single point with band energies (4 atoms, 108 k-points, with a search for the band edges over many further k-points): 19 s on 4 vCPUs (AMD EPYC)."]}}